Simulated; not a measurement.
{"film": "Ni2Si", "face": "δ-Ni₂Si(100)", "precursor": "NiCp2", "co_reactants": ["SiH3CH3"], "abbreviations": {"CpH": "cyclopentadiene, C5H6", "Cp": "cyclopentadienyl, C5H5"}, "about": "A calculated cycle of thermal atomic layer deposition (ALD), in growth on one face of the film itself, so it says nothing of nucleation on another material. Its values are calculated, and use a measurement only where they say so. The precursor and the process may never have been tried, and volatility wasn't calculated. * marks an adsorbed species, (g) a gas and (s) a solid. Formulas show which atoms are joined, and no multiple bonds.", "caveat": "In rev-vdW-DF2's tests of this slab with Cl, CO and an adatom, a finer k-mesh than the energies' moved an energy of adsorption by up to 0.007 eV (0.5%), a wider cell (where the site was the same) by 0.009 eV (0.7%), and more held layers by 0.07 eV (5.0%), where the percentages are of those energies' mean size. The film is taken to be this form of the crystal, though it may grow in another, or be amorphous.", "series": ["Thermal ALD on δ-Ni₂Si(100) with SiH3CH3, in which the metal's precursor changes", "Thermal ALD on δ-Ni₂Si(100) from NiCp2, in which the co-reactant changes", "Thermal ALD from NiCp2 and SiH3CH3, in which the film or its face changes"], "conditions": "NiCp2 at 10 Pa for 2 s, then SiH3CH3 at 100 Pa for 10 s, each followed by 5 s in vacuum.", "method": {"slab": "The slab was cut from the crystal at rev-vdW-DF2's lattice (a = 5.016, b = 3.715, c = 7.040 Å), and is 6.9 Å thick, with its lowest 44% of atoms held and Ni outermost. In rev-vdW-DF2 it had the lowest surface energy, by only 1 to 3%, of 57 endings of 9 low-index faces that aren't polar, each in its smallest cell, at chemical potentials midway between those of the film's equilibria with its two neighbouring solids.", "dft": "Plane-wave PAW DFT in our DFT code. Each adsorbed fragment and each step was calculated alone on a slab about 11 to 14 Å wide. Learned potentials proposed poses and paths, and rev-vdW-DF2 gave the structures and the adsorbates' harmonic vibrations. r²SCAN+rVV10, optB88-vdW and RPBE are single points on those. optB88-vdW is close kin to rev-vdW-DF2, so their agreement shows little. RPBE has no dispersion, and can leave a molecule unbound on those structures, which acts as a false barrier to its landing, so its kinetics means little for bulky precursors.", "network": "The steps were listed by rule: the loss of each ligand, the scissions of small fragments, chosen transfers of H and of ligands, and the ways to volatile products. A step outside that list may be faster. A metal complex or silane that any of our cycles doses is taken only in the pose in which it lands, even where a step makes it on the face. Some have a form that is lower by 0.2 to about 2 eV, so such a step can be far too slow. A larger ligand breaks down only by the one or two routes that a rough search with the learned potential PET-MAD found easiest, and takes H in one order. That choice matters: for one Ru precursor, adding other cycles' carbon fragments cut the growth 7 to 600 times, and the precursor's own deposition thousands of times.", "rates": "Harmonic transition-state theory, on the adsorbates' own modes less a saddle's lowest, with those under 50 cm⁻¹ raised to that, and ideal gases with their full entropy. There's no tunnelling, and equivalent paths count once. Diffusion and a molecule's landing in its adsorbed state are assumed to have no barrier. An atom joins or leaves a solid, with no barrier, as a bare adatom. On a flat face a lone one usually lies well above the solid, so the last ligand may leave more easily at a real step or island. A metal atom can also do so with one of the face's O, as at a kink, and in a further run with one halogen. Either can give etching, which may or may not be real. Where DFT's layers of a compound film's own elements, or of Al or Zn, gather into islands, atoms also pass straight between those and the solids, which can speed etching as well as growth, though a step's values are a lone adatom's. Other atoms first have to leave theirs.", "simulation": "Our own mean-field rate equations, with 15 sites a nm² and nothing fitted to measurements, ran from the clean face for up to 100 cycles. Residues can go on building up for thousands, so even a growth that isn't marked as still changing may later fall, or stop. By-products never return, one with a metal, Si or B but no C or H leaves no faster than its vapour pressure in that functional allows (where it isn't also a reactant, and the calculated solids and 100 Pa of O2 can make it up; RPBE's is often many powers of ten above the others', and can give false etching), and the face keeps its structure. In a cycle, residues stay on top and block the face, and a solid that their chemical potentials favour is only noted. The precursor was also run by itself, on the steps that all its cycles on this face share, and once more with its metal's carbides, nitrides, oxides and phosphides free to grow and one atomic layer of the film within reach. Any carbon of its own can also become graphite, with no barrier, in a third such run, and in no other. In those three its own O, and its N except on a nitride, are crowded as its other fragments are. No other solid has a surface of its own, so the model can miss the growth of an oxide that ends a real window. The cycles ended sooner only where they repeated exactly, or were very slow to integrate. Any others are marked as still changing if their deposit varied by over 5% plus 0.005 atoms a nm² in the last 30, unless they swing. A swing's mean can depend on the time steps. The metal and each calculated compound of the film's two elements can grow, with no barrier to nucleation or to mixing, though a bare metal atom reaches a compound only through its pure solid, and one atomic layer of the earlier film can react in each cycle, or in the whole of a reactant's run by itself. Many windows rest on that depth. Si or B that nothing takes up stays adsorbed, so its dose limits itself by assumption. Bare foreign adatoms that are under 1e-20 a site name no solid, unless the face also holds islands of them, or bare carbon chains.", "crowding": "A fragment's binding weakens as in DFT's layers of it, or of one with the same two or more atoms other than H, and steeply beyond the densest, which a small cell can make too sharp for a large ligand. Any other, and NH3, is raised by the layer's spreading pressure times its van der Waals footprint, and if it's volatile by at most its binding. Any attraction in DFT's layers is left out, unless single atoms gather into islands. A gas with a calculated vapour pressure counts as volatile above 1e-4 Pa, a sharp switch that can itself start or stop the growth. Only this cycle's own layers lend their curves, so another cycle on this face may crowd the same fragment differently. A molecule that may lie on top of the layer takes almost no room, so one that evaporates slowly can pile up past a layer. A metal complex's saddle is raised as its reactants are, and any other by the mean of its two sides. There are no hydrogen bonds between unlike species, so NH3 and H2O are hindered too much. In 5678 of our rev-vdW-DF2 calculations of a fragment or a saddle in a layer of another, made after this rule was chosen, the mean rise was 0.52 eV, and 0.80 eV by this rule, whose mean error was 0.50 eV (77% of the rises' mean size). 40% of those layers were of O, CO, Cl or F, and 75% on pure metals. A full layer can jam, since a step's products need their whole size in it, which can give a false lack of growth. Growth can be very sensitive to those sizes: making one residue 7% smaller cut one cycle's a hundredfold, and giving fragments that differ only in H their own sizes, in place of one, moved some onsets by over 200 K, in several functionals alike. The model also assumes that H crowds only H, that bare metal atoms crowd only each other, that a co-reactant's own O, N, halogen, Si, B, Al or Zn species crowd only each other (but for O beside a halide or oxide precursor), and that all the rest crowd each other. In DFT's layers those groups do crowd each other. The assumption stands in for a real layer's defects and for reactions on top of it, so the groups' amounts can add up to more than a real face holds. One further run has a single group. Where a layer was calculated in two cells, and its lone fragment binds more strongly in the wider one than in the narrower, that gain is left out, as is any smaller repulsion."}, "checks_against_measurements": ["This model missed our pass mark against published processes (70% of each outcome right, and temperatures within 50 K, better than guessing their median and 75% in order). So did an earlier version, whose cases guided its changes. It ran at its own doses, on flat faces, and is fitted to no case, but wasn't built blind to any. Growth counted, self-limited or not, at any temperature that the paper tried, unless one foreign solid stayed favoured. The figures are rev-vdW-DF2's. Its new cases are too few for a pass. Of 6 processes that grew the metal, it grew it in 3, but all of those are just old cases with one more dose. In 6 that grew an oxide or a nitride, it grew no metal, but nothing else either. For 7 precursors, its temperatures of decomposition were a mean 219 K from the published ones (42% of the absolute temperature; +162 K with its sign), or 120 K (23%; +40 K) if their carbon can become graphite, against 85 K for guessing their median. Many of the published ones are only upper bounds, and one is disputed. On the old cases, which are no test of the changes, it grew the metal in 19 of the 24 that did (RPBE in 4, and rev-vdW-DF2 in 2 if every adsorbate crowds every other), and wrongly in 3 of the 11 that didn't. It was off by 78 K (16%; +58 K) in 18 lowest reported temperatures of growth, against 47 K for guessing, and by 267 K (50%; +255 K) in 8 of decomposition, or 126 K (24%; +37 K) with graphite, against 86 K. Temperatures outside 50 to 650 °C count as those ends, and without graphite 9 of the 15 precursors didn't decompose below 650 °C. Most of the processes that grew the metal burn the ligands of Ru, Rh or Ir, and none confirms the model's growth from a chloride, or of a silicide or an aluminide.", "Against the tabulated enthalpies of 26 whole reactions of 12 precursors (halides, carbonyls and RuO₄), for each molecule of precursor, the mean absolute error was 1.57 eV (47% of the mean size) in rev-vdW-DF2, 1.59 (47%) in r²SCAN+rVV10, 1.94 (57%) in optB88-vdW and 1.76 (52%) in RPBE. Every one was too far uphill in every method, so the methods' spread doesn't show this error. VASP repeated three of them in all but RPBE, and was a further 0.05 to 0.36 eV uphill (2% to 13% of the error). In rev-vdW-DF2, 93 differences between them of over 0.3 eV (5.1 on average) were 15% off, and 95% had the right sign. So rev-vdW-DF2 missed our pass mark (0.5 eV and 15%). For 3 that burn two precursors' ligands, the mean absolute error was 5.53 eV (8.9% of the mean size) in rev-vdW-DF2, 4.46 (7.1%) in r²SCAN+rVV10, 5.67 (9.1%) in optB88-vdW and 4.88 (7.8%) in RPBE. So rev-vdW-DF2 missed our pass mark (the same).", "Against 15 barriers of small molecules on Ru, Rh, Ir and NiAl, derived from measurements (three are those of functionals that match molecular beams, one of them RPBE), the mean absolute error was 0.41 eV (46% of the mean size) in rev-vdW-DF2, 0.50 (55%) in r²SCAN+rVV10, 0.35 (39%) in optB88-vdW and 0.16 (18%) in RPBE. On average rev-vdW-DF2 put the 7 from the gas 0.56 eV (77%) too low, the 5 splittings on the surface 0.29 eV (31%) too low and the 3 recombinations 0.28 eV (22%) too high. In rev-vdW-DF2, 29 differences between them of over 0.2 eV (0.87 on average) were 58% off, and 86% had the right sign. So rev-vdW-DF2 missed our pass mark (0.2 eV and 25%, with differences under 50% off and 85% right in sign). RPBE met it. Trends between faces are barely tested. No measured case had a halogen, a precursor or a large ligand, or was on Mo or a silicide.", "Against 9 binding energies of H, O and small molecules on Ru, Rh and Ir, derived from measurements, the mean absolute error was 0.33 eV (29% of the mean size) in rev-vdW-DF2, 0.49 (43%) in r²SCAN+rVV10, 0.33 (29%) in optB88-vdW and 0.29 (25%) in RPBE. In rev-vdW-DF2, all of them were too strong. RPBE's error is mostly that of NH₃ and two alkanes, which it binds too weakly or not at all. In rev-vdW-DF2, 7 differences between them of over 0.2 eV (0.61 on average) were 25% off, and 100% had the right sign. So rev-vdW-DF2 missed our pass mark (0.2 eV and 25%, with differences under 50% off and 85% right in sign). Trends between faces are barely tested. No measured case had a halogen, a precursor or a large ligand, or was on Mo or a compound."], "this_network": {"fragments": 57, "steps": {"with a saddle": 76, "with no saddle on their lowest proposed path": 1, "with an estimated top": 1}, "layers": 12}, "how_steps_are_given": "Each functional's list is the reaction energy and the barrier (electronic, in eV), and log10 of the rate constant per second at 200, 300 and 400 °C. All are for the bare face, and count from reactants that lie apart, so crowding changes them. A rate is the constant times each reactant's coverage, and a landing's is for one site at its dose's pressure. The bonds and the prefactor are rev-vdW-DF2's, and the prefactor goes with the electronic barrier at 300 °C. The lists of fastest steps rank only scissions, chosen transfers and desorption, and not additions or most other reverse steps, which may be faster.", "cycle": {"simulation": "rev-vdW-DF2's at 400 °C", "outcome": "no growth of Ni2Si, with solid C favoured", "route": "A closed route for one unit of film, which doesn't run at any useful rate. It's pieced together from the commonest steps in any of that simulation's cycles, with a preference for taking up a co-reactant and for ordinary by-products.", "net": {"reaction": "2 NiCp2(g) + SiH3CH3(g) → Ni2Si(s) + 4 CpH(g) + 1/2 C2H4(g)", "electronic energy, and free energy at 200, 300 and 400 °C with each gas at 1 bar, in eV": {"rev-vdW-DF2": [-2.72, -3.59, -3.8, -4.0], "r²SCAN+rVV10": [-1.82, -2.69, -2.9, -3.1], "optB88-vdW": [-2.51, -3.39, -3.6, -3.79], "RPBE": [-2.57, -3.44, -3.65, -3.85]}, "agreement": "The functionals agree on the sign at 300 °C, where they differ by up to 0.90 eV, or 26% of its mean size.", "by_other_methods": {"about": "Enthalpy at 298 K, partly from measurement. The gases and the solid's free atoms are in each method, in Gaussians, with rev-vdW-DF2's vibrations. The atoms condense by their elements' measured enthalpies of sublimation (CRC Handbook, 2000), and a compound forms from its elements in rev-vdW-DF2. It has no spin–orbit coupling, whose lowering of a heavy atom would put deposition further downhill. No rate or simulation uses it. Against the tabulated enthalpies of 12 reductions of gaseous halides and oxides by H₂, the mean absolute error was 0.46 eV (20% of the mean size) in ωB97M-V, 0.55 (23%) in ωB97M(2) and 0.35 (15%) in CCSD(T). So ωB97M-V missed our pass mark (0.5 eV and 15%). On the 26 reactions by which the slabs' methods were checked, the mean absolute error was 0.72 eV (21% of the mean size) in ωB97M-V, 0.85 (25%) in ωB97M(2) and 0.32 (9.4%) in CCSD(T). On the 3 that burn ligands, the mean absolute error was 1.68 eV (2.7% of the mean size) in ωB97M-V, 1.68 (2.7%) in ωB97M(2) and 0.32 (2.1%) in CCSD(T) (on the 1 that gave a value). No scored case had Rh or Ir. The double hybrid ωB97M(2) can break down on Ni and Co complexes: it gives 4.0 eV for Ni(CO)4 → Ni + 4 CO, over twice CCSD(T)'s 1.9. No scored case had Co.", "enthalpy_at_25_°C_eV": {"CCSD(T)": -1.3, "ωB97M-V": -2.43, "ωB97M(2)": -0.56}}}, "doses": [{"dose": "NiCp2", "sum": "2 NiCp2(g) + 5 Si* → Ni2Si(s) + 4 cyclo[CH(Si)CHCHCHCH]*", "steps": [{"step": "NiCp2(g) → NiCp2*", "times": "2", "rev-vdW-DF2": [-1.74, 0.0, 3.8, 3.7, 3.7], "r²SCAN+rVV10": [-1.61, 0.0, 3.8, 3.7, 3.7], "optB88-vdW": [-1.68, 0.0, 3.8, 3.7, 3.7], "RPBE": [-0.43, 0.0, 2.8, 2.1, 1.7]}, {"step": "NiCp2* → Ni(Cp)* + (Cp)*", "times": "2", "note": "Its top is the highest of several saddles.", "rev-vdW-DF2": [-2.47, 0.64, 7.1, 8.1, 8.8], "r²SCAN+rVV10": [-2.49, 0.71, 6.3, 7.5, 8.3], "optB88-vdW": [-2.37, 0.72, 6.3, 7.5, 8.3], "RPBE": [-1.6, 1.12, 2.0, 3.9, 5.2], "bonds_at_the_saddle": "Ni–C 2.04 Å", "log10_prefactor": 13.8}, {"step": "Ni(Cp)* → Ni* + (Cp)*", "times": "2", "rev-vdW-DF2": [0.34, 0.6, 6.6, 7.8, 8.6], "r²SCAN+rVV10": [0.47, 0.65, 6.0, 7.3, 8.2], "optB88-vdW": [0.32, 0.58, 6.8, 7.9, 8.7], "RPBE": [0.31, 0.54, 7.2, 8.2, 9.0], "bonds_at_the_saddle": "Ni–C 2.86 Å", "log10_prefactor": 13.0}, {"step": "(Cp)* + Si* → cyclo[CH(Si)CHCHCHCH]*", "times": "4", "rev-vdW-DF2": [-0.32, 0.34, 8.3, 9.0, 9.5], "r²SCAN+rVV10": [-0.57, 0.21, 9.8, 10.2, 10.5], "optB88-vdW": [-0.26, 0.37, 8.0, 8.7, 9.3], "RPBE": [-0.25, 0.37, 8.0, 8.7, 9.3], "bonds_at_the_saddle": "Si–C 2.94 Å", "log10_prefactor": 12.0}, {"step": "Ni* → Ni(s)", "times": "2", "reaction_energy_eV": {"rev-vdW-DF2": -0.06, "r²SCAN+rVV10": -0.2, "optB88-vdW": -0.02, "RPBE": 0.08}}, {"step": "2 Ni(s) + Si* → Ni2Si(s)", "reaction_energy_eV": {"rev-vdW-DF2": -1.16, "r²SCAN+rVV10": -1.23, "optB88-vdW": -1.06, "RPBE": -1.04}}]}, {"dose": "SiH3CH3", "sum": "4 cyclo[CH(Si)CHCHCHCH]* + SiH3CH3(g) → 4 CpH(g) + 1/2 C2H4(g) + 5 Si*", "steps": [{"step": "cyclo[CH(Si)CHCHCHCH]* → (Cp)* + Si*", "times": "4", "rev-vdW-DF2": [0.32, 0.67, 6.6, 7.9, 8.7], "r²SCAN+rVV10": [0.57, 0.78, 5.4, 6.9, 7.9], "optB88-vdW": [0.26, 0.63, 7.0, 8.2, 9.0], "RPBE": [0.25, 0.62, 7.1, 8.3, 9.1], "bonds_at_the_saddle": "Si–C 2.94 Å", "log10_prefactor": 13.7}, {"step": "SiH3CH3(g) → SiH3CH3*", "rev-vdW-DF2": [-1.8, 0.0, 5.1, 5.0, 5.0], "r²SCAN+rVV10": [-2.1, 0.0, 5.1, 5.0, 5.0], "optB88-vdW": [-1.67, 0.0, 5.1, 5.0, 5.0], "RPBE": [-1.05, 0.0, 5.1, 5.0, 5.0]}, {"step": "SiH3CH3* → SiH2CH3* + H*", "rev-vdW-DF2": [-0.46, 0.19, 11.5, 11.9, 12.1], "r²SCAN+rVV10": [-0.55, 0.22, 11.2, 11.6, 11.8], "optB88-vdW": [-0.32, 0.21, 11.3, 11.6, 11.9], "RPBE": [-0.39, 0.17, 11.7, 12.0, 12.2], "bonds_at_the_saddle": "Si–H 2.19 Å", "log10_prefactor": 13.5}, {"step": "SiH2CH3* → SiHCH3* + H*", "rev-vdW-DF2": [0.37, 0.37, 9.8, 10.5, 11.0], "r²SCAN+rVV10": [0.42, 0.42, 9.3, 10.1, 10.6], "optB88-vdW": [0.39, 0.39, 9.5, 10.3, 10.7], "RPBE": [0.34, 0.34, 10.1, 10.7, 11.1], "bonds_at_the_saddle": "Si–H 2.38 Å", "log10_prefactor": 13.7}, {"step": "SiHCH3* → SiCH3* + H*", "rev-vdW-DF2": [0.05, 0.3, 10.7, 11.2, 11.6], "r²SCAN+rVV10": [0.06, 0.33, 10.3, 10.9, 11.3], "optB88-vdW": [0.08, 0.33, 10.4, 10.9, 11.3], "RPBE": [-0.04, 0.27, 11.0, 11.5, 11.8], "bonds_at_the_saddle": "Si–H 2.33 Å", "log10_prefactor": 13.8}, {"step": "SiCH3* → CH3* + Si*", "rev-vdW-DF2": [0.39, 0.92, 3.4, 5.0, 6.2], "r²SCAN+rVV10": [0.52, 1.13, 1.1, 3.2, 4.6], "optB88-vdW": [0.4, 0.92, 3.4, 5.1, 6.2], "RPBE": [0.49, 0.94, 3.1, 4.9, 6.0], "bonds_at_the_saddle": "C–Si 2.45 Å", "log10_prefactor": 13.1}, {"step": "CH3* → CH2* + H*", "rev-vdW-DF2": [0.46, 0.73, 6.5, 7.7, 8.5], "r²SCAN+rVV10": [0.48, 0.77, 6.1, 7.3, 8.2], "optB88-vdW": [0.49, 0.74, 6.4, 7.6, 8.5], "RPBE": [0.47, 0.78, 6.0, 7.2, 8.1], "bonds_at_the_saddle": "C–H 2.14 Å", "log10_prefactor": 14.1}, {"step": "(Cp)* + H* → CpH*", "times": "4", "rev-vdW-DF2": [-0.37, 0.68, 5.1, 6.4, 7.3], "r²SCAN+rVV10": [-0.43, 0.64, 5.4, 6.7, 7.5], "optB88-vdW": [-0.43, 0.73, 4.6, 5.9, 6.9], "RPBE": [-0.46, 0.71, 4.7, 6.1, 7.0], "bonds_at_the_saddle": "C–H 1.59 Å", "log10_prefactor": 12.3}, {"step": "CpH* → CpH(g)", "times": "4", "rev-vdW-DF2": [2.15, 2.15, -4.3, -0.4, 2.2], "r²SCAN+rVV10": [2.41, 2.41, -7.1, -2.7, 0.3], "optB88-vdW": [2.06, 2.06, -3.3, 0.3, 2.9], "RPBE": [0.99, 0.99, 8.1, 9.8, 10.9], "log10_prefactor": 18.5}, {"step": "2 CH2* → C2H4*", "times": "1/2", "rev-vdW-DF2": [-1.03, 4.9, 6.2, 7.2], "r²SCAN+rVV10": [-0.94, 0.78, 4.5, 5.9, 6.9], "optB88-vdW": [-1.03, 0.85, 3.8, 5.4, 6.5], "RPBE": [-1.13, 0.88, 3.4, 5.1, 6.2], "bonds_at_the_saddle": "C–C 2.07 Å", "log10_prefactor": 12.8}, {"step": "C2H4* → C2H4(g)", "times": "1/2", "rev-vdW-DF2": [1.36, 1.36, 2.3, 4.6, 6.2], "r²SCAN+rVV10": [1.53, 1.53, 0.4, 3.1, 4.9], "optB88-vdW": [1.32, 1.32, 2.7, 4.9, 6.5], "RPBE": [0.79, 0.79, 8.3, 9.6, 10.5], "log10_prefactor": 16.5}]}]}, "competing_reactions": {"fastest_steps_of_each_reactant_and_ligand": {"NiCp2*": [{"step": "NiCp2* → Ni(Cp)* + (Cp)*", "values": "as above"}, {"step": "NiCp2* → Ni(cyclo[CCHCHCHCH])(Cp)* + H*", "rev-vdW-DF2": [-2.35, 0.97, 4.0, 5.6, 6.8], "r²SCAN+rVV10": [-2.51, 1.0, 3.7, 5.4, 6.6], "optB88-vdW": [-2.1, 1.02, 3.5, 5.2, 6.4], "RPBE": [-1.34, 1.12, 2.4, 4.3, 5.7], "bonds_at_the_saddle": "C–H 1.98 Å", "log10_prefactor": 14.2}, {"step": "NiCp2* + H* → Ni(Cp)* + CpH*", "note": "Its top isn't a converged saddle, but is held where a learned potential's was.", "rev-vdW-DF2": [-2.84, 1.0, 3.3, 4.8], "r²SCAN+rVV10": [-2.92, 1.03, 3.2, 5.1, 6.4], "optB88-vdW": [-2.81, 1.17, 1.8, 3.9, 5.4], "RPBE": [-2.06, 1.32, 0.2, 2.6, 4.3], "log10_prefactor": 14.2}, {"step": "NiCp2* → NiCp2(g)", "rev-vdW-DF2": [1.74, 1.74, 0.0, 3.1, 5.3], "r²SCAN+rVV10": [1.61, 1.61, 1.4, 4.3, 6.3], "optB88-vdW": [1.68, 1.68, 0.7, 3.7, 5.7], "RPBE": [0.43, 0.43, 13.0, 13.1, 13.1], "log10_prefactor": 18.4}], "SiH3CH3*": [{"step": "SiH3CH3* → SiH2CH3* + H*", "values": "as above"}, {"step": "SiH3CH3* → SiH3* + CH3*", "rev-vdW-DF2": [-0.04, 0.93, 3.2, 4.8, 6.0], "r²SCAN+rVV10": [-0.16, 0.93, 3.1, 4.8, 6.0], "optB88-vdW": [0.1, 0.99, 2.5, 4.3, 5.5], "RPBE": [0.16, 1.12, 1.2, 3.2, 4.6], "bonds_at_the_saddle": "C–Si 3.36 Å", "log10_prefactor": 13.0}, {"step": "SiH3CH3* → SiH3CH3(g)", "rev-vdW-DF2": [1.8, 1.8, -2.4, 0.9, 3.1], "r²SCAN+rVV10": [2.1, 2.1, -5.6, -1.8, 0.9], "optB88-vdW": [1.67, 1.67, -1.0, 2.0, 4.1], "RPBE": [1.05, 1.05, 5.6, 7.5, 8.7], "log10_prefactor": 16.7}], "(Cp)*": [{"step": "(Cp)* → cyclo[CCHCHCHCH]* + H*", "rev-vdW-DF2": [0.65, 1.02, 2.5, 4.3, 5.6], "r²SCAN+rVV10": [0.5, 0.87, 4.2, 5.7, 6.7], "optB88-vdW": [0.74, 1.11, 1.6, 3.5, 4.9], "RPBE": [0.62, 1.07, 2.0, 3.9, 5.2], "bonds_at_the_saddle": "C–H 1.82 Å", "log10_prefactor": 13.3}, {"step": "(Cp)* → CHCHCHCHCH*", "rev-vdW-DF2": [0.86, 1.07, 1.0, 2.9, 4.3], "r²SCAN+rVV10": [0.86, 1.11, 0.6, 2.6, 4.0], "optB88-vdW": [0.87, 1.1, 0.7, 2.7, 4.1], "RPBE": [0.92, 1.13, 0.4, 2.4, 3.9], "bonds_at_the_saddle": "C–C 2.09 Å", "log10_prefactor": 12.4}]}, "the_precursor_alone": {"about": "One dose and purge of the precursor on the clean face at 400 °C, in rev-vdW-DF2's simulation.", "gases_given_off_less_taken_up_per_nm2": {"H2(g)": 3.5, "NiCp2(g)": -1.9, "C2H2(g)": 0.02}, "left_on_each_nm2": {"cyclo[CCCHCHCH]*": 2.9, "cyclo[CH(Si)CHCHCHCH]*": 0.53, "CHCHC*": 0.42, "C2*": 0.4, "Ni*": 0.35}, "one_of_its_routes": "12/7 Ni2Si(s) + NiCp2(g) → 1/7 Ni31Si12(s) + 2 cyclo[CCCHCHCH]* + 2 H2(g)", "steps": [{"step": "NiCp2(g) → NiCp2*", "values": "as above"}, {"step": "NiCp2* → Ni(Cp)* + (Cp)*", "values": "as above"}, {"step": "Ni(Cp)* → Ni(cyclo[CCHCHCHCH])* + H*", "times": "2", "rev-vdW-DF2": [0.58, 0.79, 6.1, 7.2, 8.1], "r²SCAN+rVV10": [0.54, 0.74, 6.5, 7.6, 8.4], "optB88-vdW": [0.72, 0.96, 4.2, 5.8, 6.8], "RPBE": [0.68, 0.96, 4.2, 5.7, 6.8], "bonds_at_the_saddle": "C–H 1.91 Å", "log10_prefactor": 14.2}, {"step": "Ni(cyclo[CCHCHCHCH])* → Ni* + cyclo[CCHCHCHCH]*", "times": "2", "rev-vdW-DF2": [0.41, 0.71, 4.7, 6.1, 7.0], "r²SCAN+rVV10": [0.43, 0.78, 4.0, 5.4, 6.5], "optB88-vdW": [0.34, 0.64, 5.4, 6.7, 7.5], "RPBE": [0.25, 0.64, 5.5, 6.7, 7.6], "bonds_at_the_saddle": "Ni–C 3.31 Å", "log10_prefactor": 12.3}, {"step": "Ni* + (Cp)* → Ni(Cp)*", "rev-vdW-DF2": [-0.34, 0.25, 9.7, 10.2, 10.6], "r²SCAN+rVV10": [-0.47, 0.18, 10.5, 10.9, 11.1], "optB88-vdW": [-0.32, 0.26, 9.6, 10.1, 10.5], "RPBE": [-0.31, 0.23, 9.9, 10.4, 10.8], "bonds_at_the_saddle": "Ni–C 2.86 Å", "log10_prefactor": 12.5}, {"step": "cyclo[CCHCHCHCH]* → cyclo[CCCHCHCH]* + H*", "times": "2", "rev-vdW-DF2": [0.2, 0.76, 6.9, 8.1, 8.9], "r²SCAN+rVV10": [0.19, 0.83, 6.1, 7.4, 8.3], "optB88-vdW": [0.21, 0.79, 6.6, 7.8, 8.7], "RPBE": [0.29, 0.81, 6.4, 7.7, 8.5], "bonds_at_the_saddle": "C–H 1.85 Å", "log10_prefactor": 14.8}, {"step": "2 H* → H2*", "times": "2", "rev-vdW-DF2": [-0.04, 0.4, 9.3, 10.1, 10.7], "r²SCAN+rVV10": [-0.05, 0.37, 9.7, 10.4, 10.9], "optB88-vdW": [-0.09, 0.4, 9.4, 10.2, 10.7], "RPBE": [-0.01, 0.47, 8.7, 9.6, 10.2], "bonds_at_the_saddle": "H–H 1.59 Å", "log10_prefactor": 13.7}, {"step": "H2* → H2(g)", "times": "2", "rev-vdW-DF2": [0.58, 0.58, 9.0, 9.9, 10.6], "r²SCAN+rVV10": [0.73, 0.73, 7.4, 8.6, 9.5], "optB88-vdW": [0.52, 0.52, 9.7, 10.5, 11.1], "RPBE": [0.37, 0.37, 11.2, 11.7, 12.1], "log10_prefactor": 15.0}, {"step": "Ni* → Ni(s)", "values": "as above"}, {"step": "31/7 Ni2Si(s) → 2/7 Ni31Si12(s) + Si*", "times": "0.3871", "reaction_energy_eV": {"rev-vdW-DF2": 0.79, "r²SCAN+rVV10": 0.94, "optB88-vdW": 0.69, "RPBE": 0.68}}, {"step": "Ni(s) + Si* → NiSi(s)", "reaction_energy_eV": {"rev-vdW-DF2": -0.54, "r²SCAN+rVV10": -0.59, "optB88-vdW": -0.5, "RPBE": -0.42}}, {"step": "31/19 NiSi(s) → 1/19 Ni31Si12(s) + Si*", "times": "0.6129", "reaction_energy_eV": {"rev-vdW-DF2": 0.09, "r²SCAN+rVV10": 0.13, "optB88-vdW": 0.09, "RPBE": -0.04}}]}, "by_thermodynamics": {"about": "Each reactant's most favourable overall reaction by itself or with the film, whatever its rate, among the calculated solids and this network's gases, by rev-vdW-DF2's free energy at 300 °C.", "NiCp2": {"reaction": "12/7 Ni2Si(s) + NiCp2(g) → 1/7 Ni31Si12(s) + 15/2 C(s) + 5/2 CH4(g)", "electronic energy, and free energy at 200, 300 and 400 °C with each gas at 1 bar, in eV": {"rev-vdW-DF2": [-5.71, -6.38, -6.51, -6.63], "r²SCAN+rVV10": [-5.51, -6.18, -6.31, -6.43], "optB88-vdW": [-5.83, -6.5, -6.63, -6.75], "RPBE": [-4.53, -5.2, -5.33, -5.45]}, "agreement": "The functionals agree on the sign at 300 °C, where they differ by up to 1.30 eV, or 21% of its mean size."}, "SiH3CH3": {"reaction": "SiH3CH3(g) → SiC(s) + 3 H2(g)", "electronic energy, and free energy at 200, 300 and 400 °C with each gas at 1 bar, in eV": {"rev-vdW-DF2": [-0.01, -1.2, -1.38, -1.57], "r²SCAN+rVV10": [0.08, -1.11, -1.29, -1.48], "optB88-vdW": [0.03, -1.17, -1.35, -1.53], "RPBE": [0.6, -0.59, -0.77, -0.96]}, "agreement": "The functionals agree on the sign at 300 °C, where they differ by up to 0.61 eV, or 51% of its mean size."}}, "decomposition_in_the_gas": {"method": "Single points in Gaussian bases in our DFT code, on PBE0-D3(BJ) structures, for the single steps that a search with the learned potential OrbMol-v2 found likeliest. Saddles have transition-state theory's rates, and bonds that break without one a ceiling, from rejoining at every collision. The rates are for 10 Pa of the vapour in 100 Pa of N2, and are forward ones alone, so less is lost where the products rejoin. Surfaces, chains and routes of several steps aren't counted, and can be far faster. Against 5 measured rates of silanes' and aluminium alkyls' eliminations at high pressure, the rates were off by a mean factor of 18.1 in ωB97M-V, 19.8 in PBE0-D3(BJ) and 86.0 in r²SCAN-D4. As free-energy barriers, in ωB97M-V, 8 differences between them of over 0.2 eV (0.68 on average) were 29% off, and 100% had the right sign. So ωB97M-V missed our pass mark (tenfold, with differences under 50% off and 85% right in sign). No transition metal's rate was checked, nor the slowing at low pressure. These rates aren't in the simulation.", "NiCp2": {"fastest_at_400_°C": "NiCp2 → NiCp + Cp", "doubts": ["Some of these results are doubtful; see the notes after them."], "log10 of a ceiling on the calculated channels' forward rate per second at 200, 300 and 400 °C": {"ωB97M-V": [-16.3, -10.0, -5.5], "PBE0-D3(BJ)": [-17.3, -10.8, -6.2], "r²SCAN-D4": [-20.6, -13.5, -8.5], "ωB97M(2)": [-19.8, -12.8, -7.9], "CCSD(T)": [-20.6, -13.5, -8.5]}, "notes_on_the_results": {"doubts": ["ωB97M-V's energy of NiCp2 → NiCp + Cp is 38 kJ/mol below CCSD(T)'s 390 (both electronic), so the main value is unsure."]}}, "SiH3CH3": {"fastest_at_400_°C": "SiH3CH3 → SiHCH3 + H2", "doubts": ["This molecule is one of the check's. At 915 °C and high pressure, ωB97M-V's rate for single molecules is 1.8 times too slow."], "log10 of the calculated channels' forward rate per second at 200, 300 and 400 °C": {"ωB97M-V": [-14.1, -9.2, -5.7], "PBE0-D3(BJ)": [-12.9, -8.2, -4.9], "r²SCAN-D4": [-12.6, -7.9, -4.7], "ωB97M(2)": [-15.1, -10.0, -6.4], "CCSD(T)": [-14.6, -9.5, -6.0]}}}}, "simulated_growth": {"about": "Simulated every 25 °C. Growth is the metal's atoms a nm² in the last cycle, and counts from 0.15. It's unlimited, as in chemical vapour deposition, if it's over 30 or if a dose of the precursor by itself still deposits over a quarter as much after 200 to 1,900 s of it, on the shared steps, which lack any traps or routes that this cycle's add. That deposit may then still be changing, by tenfold or more. What one reactant deposits otherwise is named at about that share, and etching is a net loss of the metal. Such rates assume an endless supply of gas. Self-limited growth needn't be saturated, since the cycle may clear the residues that stop a reactant by itself. A window is where growth is self-limited, the metal's share of the deposit is within 9 at.% of the film's, the precursor doesn't go on depositing with its residues, and no foreign solid is named. One is named only if it's favoured at the end of every dose (in unlimited growth, of the precursor's), among the elements and the incomplete set of compounds, nearly all binary, that were calculated. The face also has to hold over one atom a nm² of each of its foreign elements, even if only in whole ligands, so a solid may be favoured within a window too. Of several, the one that gains most for each of its atoms is named, though another may be more stable. All four functionals put every checked deposition from a halide, a carbonyl or RuO4 too far uphill, by about half of its enthalpy's mean size, so a lack of growth, or etching, may be false even where they agree.", "doubt": "The precursor's carbon has no sink in the model's main runs, so any that stays shuts the face, and limits the growth by assumption. A lack of deposition by the precursor alone, or a window's upper end, is therefore no sign that it's stable. In the other limit, if its carbon can also become graphite with no barrier, which may be too easy, the precursor alone first goes on depositing at 450 °C in rev-vdW-DF2. Only bare C atoms and chains become graphite, so any other fragments can jam the face, and delay that by over 100 K. Near or below the simulated amounts of Si*, DFT's layers rebuild the face or react, so their saturation is unsure, and a real face may go on reacting.", "rev-vdW-DF2": {"outcomes": {"50 to 150 °C": "no growth of Ni2Si, with solid C favoured", "175 °C": "no growth of Ni2Si, with solid SiC favoured", "200 to 650 °C": "no growth of Ni2Si, with solid C favoured"}, "°C": [100, 150, 200, 250, 300, 350, 400], "Ni in a cycle": [0, 0, 0.0054, 0, 0, 0, 0], "Si in a cycle": [0, 0, 0.011, 0, 0, 0, 0], "Ni from the precursor alone, with no sink for its carbon": [0, 0, 0, 0, 0, 0, 0], "Ni from the precursor alone, if its residues can form solids, and its carbon graphite, with no barrier": [0, 0, 0, 0, 0, 0, 0.022], "still_changing_in_the_last_cycle": "200, 425 and 525 to 550 °C", "C left in broken ligands by its first dose": [15, 15, 15, 14, 15, 18, 19], "at_400_°C_where_the_cycles_give_no_growth": {"left_on_each_nm2": {"Si*": 16, "CHCHC*": 3.5, "C2*": 1.1, "cyclo[CCCHCHCH]*": 0.89}, "most_limiting_step": "CHCHC* → CHC* + CH*, in the dose and purge of SiH3CH3. Its barrier on the bare face is 1.95 eV. Made ten times faster both ways, it raises the growth a few cycles later from 2.3e-06 to 0.00026, the most of 26 tried that pile up no residue. Over the last 20 of 200 more cycles the mean growth is 0.0054 with that haste, and 0.00053 without."}}, "r²SCAN+rVV10": {"outcomes": {"50 to 175 °C": "no growth of Ni2Si, with solid C favoured", "200 °C": "no growth of Ni2Si, with solid SiC favoured", "225 to 500 °C": "no growth of Ni2Si, with solid C favoured", "525 to 650 °C": "no growth of Ni2Si, with solid SiC favoured"}, "°C": [100, 150, 200, 250, 300, 350, 400], "Ni in a cycle": [0, 0, 0, 0, 0, 0, 0], "Si in a cycle": [0.025, 0, 0, 0, 0, 0, 0], "Ni from the precursor alone, with no sink for its carbon": [0, 0, 0, 0, 0.0071, 0, 0], "Ni from the precursor alone, if its residues can form solids, and its carbon graphite, with no barrier": [0, 0, 0, 0, 0.007, 0, 0.0067], "still_changing_in_the_last_cycle": "200 °C", "C left in broken ligands by its first dose": [12, 13, 13, 12, 15, 15, 14], "at_400_°C_where_the_cycles_give_no_growth": {"left_on_each_nm2": {"Si*": 16, "CHCHC*": 4.9, "C2*": 0.44, "cyclo[CCCHCHCH]*": 0.2}, "most_limiting_step": "CHC* + H* → C2H2*, in the dose and purge of SiH3CH3. Its barrier on the bare face is 0.50 eV. Made ten times faster both ways, it raises the growth a few cycles later from 9.4e-05 to 0.00033, the most of 21 tried that pile up no residue. Over the last 20 of 200 more cycles the mean growth is 0.0019 with that haste, and 0.00081 without."}}, "optB88-vdW": {"outcomes": {"50 to 650 °C": "no growth of Ni2Si, with solid C favoured"}, "°C": [100, 150, 200, 250, 300, 350, 400], "Ni in a cycle": [0, 0, 0, 0, 0, 0, 0], "Si in a cycle": [0, 0, 0, 0, 0, 0, 0], "Ni from the precursor alone, with no sink for its carbon": [0, 0, 0, 0, 0.0051, 0, 0], "Ni from the precursor alone, if its residues can form solids, and its carbon graphite, with no barrier": [0, 0, 0, 0, 0.0054, 0.0065, 0.025], "still_changing_in_the_last_cycle": "175 °C", "C left in broken ligands by its first dose": [15, 15, 14, 14, 16, 20, 18], "at_400_°C_where_the_cycles_give_no_growth": {"left_on_each_nm2": {"Si*": 16, "cyclo[CCCHCHCH]*": 2.3, "CHCHC*": 1.7, "C2*": 1.1}, "most_limiting_step": "CHCHC* → CHC* + CH*, in the dose and purge of SiH3CH3. Its barrier on the bare face is 1.92 eV. Made ten times faster both ways, it raises the growth a few cycles later from 1e-05 to 6.4e-05, the most of 19 tried that pile up no residue. Over the last 20 of 200 more cycles the mean growth is 9.8e-05 with that haste, and 3e-05 without."}}, "RPBE": {"outcomes": {"50 to 225 °C": "no growth of Ni2Si", "250 to 650 °C": "no growth of Ni2Si, with solid C favoured"}, "°C": [100, 150, 200, 250, 300, 350, 400], "Ni in a cycle": [0, 0, 0, 0, 0, 0, 0], "Si in a cycle": [0, 0, 0, 0, 0, 0, 0], "Ni from the precursor alone, with no sink for its carbon": [0, 0, 0, 0, 0, 0, 0], "Ni from the precursor alone, if its residues can form solids, and its carbon graphite, with no barrier": [0, 0, 0, 0, 0, 0, 0], "C left in broken ligands by its first dose": [0, 0, 0, 0, 0, 0, 0], "at_400_°C_where_the_cycles_give_no_growth": {"left_on_each_nm2": {"Si*": 16, "cyclo[CCCHCHCH]*": 1.2, "C2*": 1.2, "CHCHC*": 0.068}, "most_limiting_step": "NiCp2* → Ni(cyclo[CCHCHCHCH])(Cp)* + H*, in the dose and purge of NiCp2. Its barrier on the bare face is 1.12 eV. Made ten times faster both ways, it raises the growth a few cycles later from 7.7e-08 to 6e-07, the most of 23 tried that pile up no residue. Over the last 20 of 200 more cycles the mean growth is 5.9e-07 with that haste, and 7.7e-08 without."}}, "rev-vdW-DF2, if every adsorbate crowds every other": {"50 to 175 °C": "no growth of Ni2Si", "200 °C": "no growth of Ni2Si, with solid C favoured", "225 to 500 °C": "no growth of Ni2Si", "525 °C": "no growth of Ni2Si; the precursor by itself deposits more if its residues can form Ni3C (which is unstable to its elements at 300 °C, and so stands for an impure film)", "550 to 575 °C": "no growth of Ni2Si", "600 to 650 °C": "no growth of Ni2Si; the precursor by itself deposits more if its residues can form Ni3C (which is unstable to its elements at 300 °C, and so stands for an impure film)"}}, "one_simulated_cycle": {"about": "Cycle 100 of rev-vdW-DF2's simulation at 400 °C, on each nm². Only the largest amounts are given.", "doses": [{"dose": "NiCp2", "gases_given_off_less_taken_up": {}, "left_after_its_purge": {"Si*": 16, "CHCHC*": 3.5, "C2*": 1.1, "cyclo[CCCHCHCH]*": 0.89}, "change_in_solids": {}}, {"dose": "SiH3CH3", "gases_given_off_less_taken_up": {}, "left_after_its_purge": {"Si*": 16, "CHCHC*": 3.5, "C2*": 1.1, "cyclo[CCCHCHCH]*": 0.89}, "change_in_solids": {}}]}, "simulated_window_up_to_400_°C": {"rev-vdW-DF2": "none", "r²SCAN+rVV10": "none", "optB88-vdW": "none", "RPBE": "none", "agreement": "No functional has one.", "rev-vdW-DF2, if every adsorbate crowds every other": "none"}}